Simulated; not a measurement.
{"formula": "Cu2CdSiSe3S", "space_group": "Cm", "property": "point defect", "of": {"defect": "Al on Si's site"}, "method": {"name": "HSE06 supercell at one k-point, with the atoms held where r²SCAN left them after a search in PBEsol, and corrected for its size", "program": "VASP 6.6.1, with our DFT code for the band gap and the permittivities, our DFT code for the step to the valence-band top, and pydefect 0.10.1 for the correction", "known_error": "Only two deep acceptors' levels were checked, which were 0.06 and 0.13 eV deeper than measured. Any check of this hybrid's levels against measurement, here or in the notes, used r²SCAN's step from the supercell's highest filled level to the valence-band top. None was repeated with the hybrid's own step, which is used here. That step is calculated in our DFT code, and is taken to be the same in VASP."}, "notes": ["Charges from +1 to −1 were calculated, in a supercell of 48 atoms whose images lie 10.4 Å apart. There, at one mean-value k-point, away from Γ, VASP relaxed eight defect structures with PBEsol, and then, with r²SCAN, the best at each charge that the defect held. A relaxation stops, often at its first step in the second functional, once it is predicted to gain under 4 meV more in the first or 8 meV in the second, and that gain is counted. One that runs out of steps may have up to 50 meV left. The size correction (after Kumagai and Oba) uses a static permittivity of 10.1 to 11.2 by axis.", "Only the nearest neighbours are listed, so longer bonds may be left out.", "The remaining notes are on the crystal's structure and ground state.", "r²SCAN puts Cu's and Ag's filled d levels too high, so such a compound's gap is typically 0.6 to 1.1 eV too narrow, and can close."], "caution": "Some of these results are doubtful; see the notes after them.", "values": {"host_band_gap_eV": 1.67, "stable_charges": [0, -1], "transition_levels": [{"charges": "0/-1", "above_valence_band_eV": null, "below_conduction_band_eV": null}]}, "structure": {"cell": {"a": 7.996, "b": 8.022, "c": 6.658, "beta": 126.3}, "sites": [["Cu", "4b", 0, 0.2357, 0], ["Cd", "2a", 0.4883, 0, 0.4791], ["Si", "2a", 0.9994, 0, 0.4806], ["Se", "2a", 0.6423, 0, 0.2172], ["Se", "4b", 0.1274, 0.2235, 0.7484], ["S", "2a", 0.0897, 0, 0.2321]], "relaxed_in": "r²SCAN", "starting_structure": "a calculated one from the Open Quantum Materials Database"}, "ground_state": {"method": "r²SCAN", "program": "our DFT code", "energy_above_hull_meV_per_atom": 7, "magnetic_order": "none"}, "notes_on_the_results": {"notes": ["VASP then ran HSE06 on two of the defect's structures and on the perfect cell, with the atoms held. Those are the states that were stable in r²SCAN or might become so, and the hybrid hasn't tested any other charge. The valence-band top is the perfect cell's highest level, moved by HSE06's own step from its k-point to the true top, and the gap of 1.7 eV is HSE06's by our DFT code. The step from the perfect cell's highest filled level to the valence-band top is 0.25 eV, by two HSE06 runs in our DFT code on r²SCAN's structures: the perfect supercell at its one k-point, and the crystal's own cell on a k-mesh. Having only one k-point shifts that level, usually downwards through the exact exchange, and counting the step from it cancels that error.", "A carrier is widely spread in the hybrid. In so small a cell its exchange with itself and the size correction then make its level too deep, so that isn't settled. In our tests such acceptors came out 0.15 to 0.35 eV deeper than measured.", "As the Fermi level rises through the gap, the defect's charge goes from 0 to −1. (0/−1) isn't settled, and came out 0.12 eV above the valence-band top and 1.55 eV below the conduction-band bottom. No positive state was found to be stable in the gap.", "Counting from the valence-band top, the study from r²SCAN's energies, in the same gap, has (0/−1) shallow, about 0.078 eV from the valence-band top by a hydrogen-like model.", "At a charge of −1, it has 1 S at 2.25 Å and 3 Se at 2.37 Å, where Si had 1 S at 2.16 Å and 3 Se at 2.30 Å. At a charge of 0, with one unpaired electron, it has 1 S at 2.25 Å and 3 Se at 2.38 Å, where Si had 1 S at 2.16 Å and 3 Se at 2.30 Å.", "At a charge of 0 a carrier has a wide orbital, which in so small a cell gains up to 0.13 eV too much by exchange with itself, so it may be bound that much less."]}, "run_times": {"this_property": ["Our DFT code, r²SCAN single point (8 atoms, 60 k-points): 9 s on 4 vCPUs (AMD EPYC).", "Our DFT code, HSE06 single point with band energies (8 atoms, 100 k-points, bands at 2 k-points): 2.0 min on 16 vCPUs (Intel Xeon).", "Our DFT code, r²SCAN single point with band energies (8 atoms, 5×5×5 k-mesh, bands at 4 k-points): 28 s on 4 vCPUs (Intel Xeon).", "Our DFT code, r²SCAN DFPT Γ-point phonons, permittivity and Born charges with their ground state (8 atoms, 128 k-points, 432-point k-mesh for the density and further k-points of its own for the field's response): 2.2 min on 16 vCPUs (AMD EPYC).", "pydefect, finite-size charge corrections, 8 runs: 2 to 4 s each on 4 vCPUs (Intel Xeon), summing to 24 s.", "Our DFT code, HSE06 single point of the perfect supercell for the step to the valence-band top (48 atoms, 1 k-point): 26 s on 16 vCPUs (Intel Xeon).", "Our DFT code, HSE06 single point with band edges for the step to the valence-band top (8 atoms, 125 k-points): 22 s on 16 vCPUs (Intel Xeon).", "Its runs, timed or not, include those on the perfect crystal, and the semilocal search for the defect's structures."]}}